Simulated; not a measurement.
{"formula": "FeNi2Rh3", "space_group": "Cmmm", "property": "magnetocrystalline anisotropy and orbital moments", "method": {"name": "r²SCAN with spin–orbit coupling, in the projected form, by second variation, summed by tetrahedra", "program": "dft", "known_error": "On 20 ferromagnetic metals in our tests, given their measured structures and orders, it had the measured easy direction for 16 and the anisotropy constant within a factor of two for 10, but another order can reverse its sign. r²SCAN has no unique form for spins that can tilt. On 60 random magnets with small cells, in the DFT code but with smearing, older PAW data and coarser k-meshes, the spin–orbit part in its multicollinear form, which we trust less, differed from the projected form's by a median of 21%, and had the other sign for 6. In the projected form, second variation came within 10% of self-consistent runs for 56 of the 58 of those that had both."}, "notes": ["The anisotropy field is 2K/M, the magnetic hardness is √(K/μ₀M²), and the bound on the energy product is for a coercivity as large as that field.", "The anisotropy is for 0 K, and includes the dipolar energy. We haven't tested the orbital moments against measurements.", "An element's sites are numbered as they come in the structure.", "The remaining notes are on the crystal's structure and ground state.", "r²SCAN puts the magnetic metals Cr, Fe and Co too low in energy beside many of their compounds, so one that has been made can seem unstable, most of all where that element is among its competing phases.", "r²SCAN can give a metal moments that are too large, or that the real one lacks, and can choose the wrong order."], "caution": "The crystal's structure or ground state is in some doubt; see the notes after the results.", "structure": {"cell": {"a": 3.763, "b": 11.298, "c": 7.176}, "sites": [["Fe", "4i", 0, 0.3408, 0], ["Ni", "2a", 0, 0, 0], ["Ni", "2d", 0, 0, 0.5], ["Ni", "4j", 0, 0.3318, 0.5], ["Rh", "4l", 0, 0.5, 0.254], ["Rh", "8n", 0, 0.1665, 0.251]], "relaxed_in": "r²SCAN", "starting_structure": "a calculated one from the Alexandria database"}, "values": {"anisotropy_constant_MJ_per_m3": 1.68, "anisotropy_energy_meV_per_magnetic_atom": 0.27, "easy_axis": "c", "hard_axis": "b", "direction_is_clear_of_the_k_point_error": true, "anisotropy_field_T": 3.7, "magnetic_hardness_parameter": 1.26, "bound_on_the_energy_product_kJ_per_m3": 265, "spin_magnetisation_T": 1.15, "orbital_moments_μB": {"spins along c": {"Fe": 0.055, "Ni1": 0.05, "Ni2": 0.065, "Ni3": 0.07, "Rh1": 0.06, "Rh2": 0.061}, "spins along a": {"Fe": 0.064, "Ni1": 0.043, "Ni2": 0.059, "Ni3": 0.069, "Rh1": 0.065, "Rh2": 0.067}}}, "ground_state": {"method": "r²SCAN", "program": "dft", "energy_above_hull_meV_per_atom": 60, "magnetic_order": "ferromagnetic"}, "notes_on_the_results": {"notes": ["Spin–orbit coupling is added to the collinear state by second variation. In r²SCAN the spin moments within atomic spheres are Fe 3.29, Ni1 0.92, Ni2 0.99, Ni3 1.02, Rh1 0.86, Rh2 0.87 μB. The magnetic atoms are taken to be those of Fe, Ni1, Ni2 and Ni3.", "The easiest direction is c. Spins along a cost 0.266 meV per magnetic atom more, and along b, the hardest, 0.300. The barrier between the first two is K = 1.68 MJ/m³, to within about 0.05 from the k-points and how they are summed.", "In meV per magnetic atom, the energy along a less that along c is made of +0.286 from spin–orbit coupling in second variation with smearing, −0.009 from removing the smearing and −0.011 from the dipolar fields between the atoms (without a sample's shape). Half the change in each element's spin–orbit energy is Fe −0.147, Ni −0.211, Rh +0.631. That splits what two elements cause together equally between them, and would add up to the first part if second order were exact.", "Orbital moments are means over a site's atoms, projected on orthogonalised (Löwdin) atomic orbitals, in second variation, and positive where parallel to the atom's spin.", "The dipolar part is summed over the spin density of the run without spin–orbit coupling. It leaves out each atom's field on itself, taking an atom to be all the points that lie nearest to it.", "In its projected form, r²SCAN sees the spin density only along the direction that is being tested, so a tilt of the spins away from that direction has no exchange field.", "The finest k-mesh has 8,100 points. The directions' energies are summed on it by tetrahedra, which have no smearing but converge more slowly with the k-mesh. The density, the spin and orbital moments and the elements' shares have a Gaussian smearing of 0.1 eV. The PAW data and the cutoff, of 561 eV, are the defaults of the DFT code.", "The remaining notes are on the crystal's structure and ground state.", "The ground state leaves out spin–orbit coupling, which is strong on Rh, and can change or remove the moments, and with them the order and any gap."]}, "run_times": {"this_property": ["r²SCAN single point (12 atoms, 300 k-points, spin-polarised): 26 s on 8 vCPUs (Intel Xeon).", "NumPy and SciPy, dipolar sum over the spin density: 5 s on 8 vCPUs (Intel Xeon).", "r²SCAN single point with force-theorem magnetic anisotropy, continued from the converged state, 2 runs (12 atoms, 300 k-points, spin-polarised): 4.0 min (2,400-point k-mesh for the non-self-consistent bands) and 15 min (8,100-point k-mesh for the non-self-consistent bands) on 8 vCPUs (Intel Xeon).", "Together these used 2.6 vCPU-hours."]}}